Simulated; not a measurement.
{"material": "amorphous Zr₁O₁.₄₅N₀.₃₆ on monolayer WSe₂", "family": "amorphous insulators on monolayer channels", "design": {"channel": "WSe2", "host": "Zr", "guest": "Zr", "share": 0.5, "nitrogen": 0.2}, "what": "band alignment of amorphous Zr₁O₁.₄₅N₀.₃₆ and monolayer WSe₂, as the mean of 16 stacks", "method": "A stack is periodic, with one perfect trigonal prismatic sheet of 12 formula units between the two faces of a film of the insulator. The film was melted and quenched alone by the learned potential PET-MAD, with every mass set to 25 u, and four hydrogens on each face, which extra anions balance (two H₂O in an oxide). Restraints kept it within 21 Å, the anions apart, and each hydrogen on an anion near its face. That potential, with D3's dispersion, laid the sheet on the film and set the stack's height. Then r²SCAN+rVV10 relaxed its atoms for up to about eight steps at Γ, and r²SCAN at one other k-point lined up the sheet and the film's middle by the potentials at their atoms. The insulator's edges are medians over 6 cells of the glass alone, which PET-MAD quenched and r²SCAN relaxed. They are from PBE0 with 1/ε∞ of exact exchange, in one snapshot of PET-MAD's zero-point and 300 K vibrations. The sheet is cut from the 2H crystal, as r²SCAN+rVV10 relaxes that. Its edges are the free sheet's in HSE06, each moved as spin–orbit coupling moves r²SCAN's. The code is our DFT code, but for the crystal, the spin–orbit shifts and the glass's ε∞, which are VASP's. The optical permittivity is from r²SCAN in VASP.", "check_against_measurements": {"summary": "This method failed its check, against 20 barriers for holes by photoemission on MoS₂ and WS₂ of one or more layers. A change of insulator was 1.31 eV off (root mean square), where 0.5 was allowed and predicting no change gives 1.28. The values were 1.0 eV off, and the worst, one each of TiO₂ and ZnO, 2.5 eV. Three changes of channel on silica were 0.95 eV off, against 0.57. Six conduction edges by internal photoemission were from 0.4 eV too low to 1.4 eV too high. These figures are from before hydrogen was tethered to the anions in the melt. The channel's gap, which the barrier for electrons subtracts, is unchecked, as are the density, the permittivity and the bonds.", "properties": {}}, "caveats": ["The barriers rest on the dipoles of the film's faces, which the potential and the assumed amount of hydrogen set, and the standard errors leave that out. The potential feels no long-range field, and nothing keeps a film unpolarised. So a stack's barriers are for the film's middle, between faces whose own can differ by 2 eV. An insulator that is grown on a sheet may meet it quite differently, and its screening of the sheet's gap isn't included.", "A stack has a gap if r²SCAN gives it over 0.3 eV at its one k-point. The others are averaged in, and the mean is unsound if they are the majority.", "By our own rule, a cell is partly crystallised if its cations' strongest Bragg peak is over half a perfect crystal's. Glassy ones have 0.15 to 0.4 of it, and some lie between.", "The hybrid's gaps of these glasses can miss those of real films by about 2 eV either way. Silica's is 9.9 eV against a measured 8.9 (Afanas'ev and Stesmans, 2000).", "The quick quench leaves defects in some films, such as molecules of water, or silicon with under four anions."], "percent_of_stacks_with_a_gap": 100.0, "channel_gap_ev": 1.763, "values": {"electron_barrier_ev": 0.966, "hole_barrier_ev": 1.41, "insulator_gap_ev": 4.139, "density_g_cm3": 5.311, "optical_permittivity": 5.245}, "standard_errors_of_sampling": {"electron_barrier_ev": 0.1, "hole_barrier_ev": 0.123, "insulator_gap_ev": 0.075, "density_g_cm3": 0.037, "optical_permittivity": 0.016}, "standard_deviation_between_stacks_ev": 0.361, "with_the_glass_edges_from": {"r2scan": {"electron_barrier_ev": 0.591, "hole_barrier_ev": 0.921}, "hse06": {"electron_barrier_ev": 0.895, "hole_barrier_ev": 1.446}, "dielectric_dependent_pbe0_at_rest": {"electron_barrier_ev": 1.065, "hole_barrier_ev": 1.555}}, "partly_crystallised_but_counted_with_the_rest": {"stacks": "0 of 16", "cells_of_the_glass": "0 of 6"}, "estimate_for_four_sheets": {"how": "No such stack was calculated. Four free sheets' edges are placed by the potentials at their outermost sheet's atoms, in the monolayer's line-up. They are from a 6×6 k-mesh, which can widen the gap by about 0.1 eV.", "electron_barrier_ev": 1.082, "hole_barrier_ev": 1.467, "channel_gap_ev": 1.59}, "definitions": "The barrier for holes is the channel's valence edge less the insulator's, and that for electrons is the insulator's conduction edge less the channel's. By our own rule, the glass's valence edge passes over one filled level for every 20 anions, which in oxides usually puts it 0.2 to 0.7 eV under the highest, and with nitrogen can put it further. Its conduction edge passes over up to as many empty levels that are spread over fewer than ten atoms.", "run_times": ["r²SCAN and HSE06 on the channel in our DFT code, 2 runs (3 to 12 atoms): 24 to 45 s each on 16 vCPUs (AMD EPYC, Intel Xeon).", "melt, quench and vibrations of the glass with PET-MAD, 6 runs (101 atoms): 2,112 to 2,162 s each on 4 vCPUs (AMD EPYC).", "r²SCAN relaxation of the glass in our DFT code, 6 runs (101 atoms): 88 to 740 s each on 16 vCPUs (AMD EPYC).", "levels of the glass in our DFT code, once with HSE06 and twice with dielectric-dependent PBE0, 6 runs (101 atoms): 194 to 850 s each on 16 vCPUs (AMD EPYC, Intel Xeon).", "melt and quench of the film with PET-MAD, 16 runs (130 atoms): 825 to 1,561 s each on 4 vCPUs (Intel Xeon).", "relaxation of the sheet on the film with PET-MAD and D3, 16 runs (166 atoms): 211 to 730 s each on 4 vCPUs (AMD EPYC, Intel Xeon).", "r²SCAN+rVV10 relaxation of the stack in our DFT code, 16 runs (166 atoms): 84 to 163 s each on 16 vCPUs (AMD EPYC)."]}